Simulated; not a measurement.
{"formula": "Ca3Ga3SbSi2O14", "space_group": "P321", "property": "band gap under pressure", "method": {"name": "r²SCAN, from cells of slightly less and more volume with the shape and atoms relaxed, at 0 K", "program": "dft", "known_error": "In our tests of r²SCAN on nine mostly stiff crystals without moments, the gap's dE/d ln V was on average 1.0 eV from the measured one and its dE/dP 7 meV per GPa, though a soft crystal's error per GPa can be many times that."}, "notes": ["The slopes leave out spin–orbit coupling, which can change them.", "The remaining notes are on the crystal's structure and ground state.", "The gap in r²SCAN is typically 20 to 30% too narrow, by our tests."], "values": {"gap_slope_with_pressure_meV_per_GPa": 55.2, "gap_slope_with_log_volume_eV": -6.35, "least_direct_gap_slope_with_log_volume_eV": -6.21, "hydrostatic_bulk_modulus_GPa": 115}, "structure": {"cell": {"a": 8.099, "c": 4.994}, "sites": [["Ca", "3e", 0.4265, 0, 0], ["Ga", "3f", 0.7467, 0, 0.5], ["Sb", "1a", 0, 0, 0], ["Si", "2d", "1/3", "2/3", 0.4512], ["O", "2d", "1/3", "2/3", 0.7712], ["O", "6g", 0.0857, 0.2256, 0.7661], ["O", "6g", 0.156, 0.68, 0.3128]], "relaxed_in": "r²SCAN", "starting_structure": "a calculated one from the Materials Cloud three-dimensional crystals database, as copied in the data set Massive Atomic Diversity"}, "ground_state": {"method": "r²SCAN", "program": "dft", "energy_above_hull_meV_per_atom": 0, "band_gap_eV": 4.42, "band_gap_with_spin_orbit_eV": 4.42, "magnetic_order": "none"}, "notes_on_the_results": {"notes": ["With 2% less and more volume (steps of 0.02 in ln V), and the shape and atoms relaxed, the pressure changes by +2.40 and −2.20 GPa, which is a bulk modulus of 115 GPa. Each 1% of volume changes a by 0.40% and c by 0.21%.", "The r²SCAN gap changes by +126 meV when squeezed and by −128 meV when stretched, so dE/d ln V is −6.35 eV and dE/dP is 55.2 meV per GPa.", "The least direct gap changes by +123 meV when squeezed and by −125 meV when stretched, so its dE/d ln V is −6.21 eV and its dE/dP is 54.0 meV per GPa."]}, "run_times": {"this_property": ["r²SCAN relaxation in a fixed cell, 5 runs (23 atoms, 180 k-points): from 16 s (2 steps) to 31 s (5 steps) on 16 vCPUs (AMD EPYC), summing to 1.9 min.", "r²SCAN single point with band energies, 3 runs (23 atoms, 36 k-points, bands at 15 k-points): 23 s each on 4 vCPUs (AMD EPYC), summing to 69 s.", "Together these used 34 vCPU-minutes."]}}